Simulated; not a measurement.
{"formula": "InAlP2", "space_group": "I-42d", "property": "surface energy and band edges", "of": {"face": "(1 0 1)", "termination": "half a plane of P, with In at 0.64 Å beneath it as cut"}, "method": {"name": "r²SCAN on a slab, with HSE06 for the band edges that are marked so", "program": "dft", "known_error": "In our tests on ten faces, ionisation energies were on average 0.4 eV off in HSE06 and 0.8 in r²SCAN, and up to 1.1 and 1.7 too low (MgO), and seven faces' affinities 0.3 and 0.4 eV off on average, and up to 0.9 and 1.2; the surface energy is untested."}, "notes": ["Those differ slightly, which adds to the error of any difference between the runs, and can by itself fail a check.", "The band edges are the crystal's own, and leave out the face's states in the gap.", "The cut leaves half of one plane on each side, and a face that ends in a whole plane can have very different values.", "The cut breaks 8.3 In–P (2.55 Å) and 2.8 Al–P (2.37 Å) bonds per nm², for the two new faces together.", "The slab is bare and stoichiometric. A learned potential (PET-OMat) chose its cut and starting positions, from which r²SCAN relaxed it, with its middle held. A reconstruction may have been missed.", "The remaining notes are on the crystal's structure and ground state.", "The gap in r²SCAN is typically 20 to 30% too narrow, by our tests."], "caution": "Some of these results are doubtful; see the notes after them.", "structure": {"cell": {"a": 5.691, "c": 11.327}, "sites": [["In", "4a", 0, 0, 0], ["Al", "4b", 0, 0, 0.5], ["P", "8d", 0.2773, 0.25, 0.125]], "relaxed_in": "r²SCAN", "starting_structure": "a calculated one from the Alexandria database", "slab": {"atoms": 64, "thickness_A": 20.3, "surface_cell": {"a": 5.69, "b": 12.68, "gamma": 90.0}}}, "values": {"surface_energy_J_per_m2": 1.1, "ionisation_energy_eV": 5.36, "electron_affinity_eV": 3.36, "ionisation_energy_hse06_eV": 5.55, "electron_affinity_hse06_eV": 3.2, "gap_at_face_eV": 1.48, "filled_surface_states_above_valence_top_eV": 0.28, "empty_surface_states_below_conduction_bottom_eV": 0.23, "tensile_surface_stress_averaged_over_directions_N_per_m": 1.9, "outer_atoms_move_out_from_slab_middle_A": {"P": -0.37}}, "ground_state": {"method": "r²SCAN", "program": "dft", "energy_above_hull_meV_per_atom": 0, "magnetic_order": "none"}, "notes_on_the_results": {"notes": ["Relaxing forms new P–P bonds of 2.30 Å.", "It moves In atoms by up to 1.2 Å, so the values are of a face that has rearranged, and may no longer end as it was cut."]}, "run_times": {"this_property": ["The learned potential PET-OMat, first guess at the structure, which DFT may not use (8 atoms): 9 s on 4 vCPUs (AMD EPYC).", "The learned potential PET-OMat, screening and relaxations of candidate slabs, 4 runs (at most 128 atoms): from 45 s (1 face) to 3.6 min (13 faces) on 16 vCPUs, summing to 6.4 min.", "r²SCAN relaxation in a fixed cell, 4 runs (cell with vacuum): from 13 s (24 atoms, 9 k-points, 4 steps) to 52 s (64 atoms, 6 k-points, 6 steps) on 16 vCPUs (AMD EPYC), summing to 2.3 min.", "r²SCAN single point, 8 runs: from 7 s (8 atoms, 54 k-points) to 50 s (8 atoms, 1,200 k-points) on 4 vCPUs (AMD EPYC), summing to 3.0 min.", "r²SCAN single point, 8 runs: from 15 s (32 atoms, 16 k-points, cell with vacuum) to 1.8 min (64 atoms, 49 k-points, cell with vacuum) on 16 vCPUs (AMD EPYC), summing to 5.8 min.", "r²SCAN single point with band energies, 2 runs (cell with vacuum): 41 s (40 atoms, 9 k-points, bands at 20 k-points) and 70 s (64 atoms, 8 k-points, bands at 18 k-points) on 16 vCPUs (AMD EPYC).", "r²SCAN single point with band energies (8 atoms, 75 k-points, bands at 1 k-point): 6 s on 4 vCPUs (AMD EPYC).", "HSE06 single point with band energies (8 atoms, 75 k-points, bands at 3 k-points): 17 s on 16 vCPUs (AMD EPYC).", "HSE06 single point, 3 runs (cell with vacuum): from 90 s (24 atoms, 4 k-points) to 8.4 min (48 atoms, 3 k-points) on 16 vCPUs (AMD EPYC), summing to 18 min.", "r²SCAN relaxation in a fixed cell, 2 runs (4 k-points, cell with vacuum): 4.1 min (64 atoms, 9 steps) and 5.5 min (48 atoms, 16 steps) on 16 vCPUs (AMD EPYC).", "r²SCAN single point, 3 runs (cell with vacuum): from 19 s (48 atoms, 4 k-points) to 87 s (64 atoms, 9 k-points) on 16 vCPUs (AMD EPYC), summing to 2.6 min.", "r²SCAN single point with band energies (64 atoms, 9 k-points, bands at 20 k-points, cell with vacuum): 4.8 min on 16 vCPUs (AMD EPYC).", "Together these used 14 vCPU-hours.", "These runs were for 4 cuts of its faces together."]}}